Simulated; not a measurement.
{"formula": "Ni5O6", "space_group": "C2/m", "property": "electronic permittivity and Born charges", "method": {"name": "HSE06 perturbation theory, with the ions held, on the structure from r²SCAN+U (U = 2.4 eV on Ni), in its magnetic order and averaged over that order's domains", "program": "dft", "known_error": "In our tests of HSE06 on 15 magnetic insulators, beside four in which it gave no value or didn't finish, the electronic permittivity was typically 6% from the measured one, and no crystal's mean error was much over 10%, except in two compounds of Eu, whose values were 20 and 51% too high."}, "notes": ["The indices and the reflectance, at normal incidence, hold well below the gap and above the vibrations, and the polarisability is by Clausius and Mossotti's relation. A single permittivity is a mean over directions, and the single index and the reflectance follow from the mean electronic permittivity. The principal indices are listed lowest first, and the birefringence is their spread.", "Tensors have x along a and y in the plane of a and b, and a Born tensor is that of the atom at its site's listed position, with a row for each direction of the field. An element's sites are numbered in the structure's order.", "The structure's stability wasn't tested in HSE06.", "The remaining notes are on the crystal's structure and ground state.", "In our tests on oxides of divalent Mn or Ni, the gap in r²SCAN with a U was mostly too narrow, by up to 1.8 eV.", "r²SCAN+U can choose the wrong magnetic order, or give one to a crystal that really has none."], "caution": "Some of these results are doubtful; see the notes after them.", "values": {"electronic_permittivity": 6.57, "refractive_index": 2.56, "principal_refractive_indices": [2.366, 2.597, 2.714], "birefringence": 0.347, "reflectance_below_the_gap": 0.192, "electronic_polarisability_Å3_per_formula_unit": 16.4, "electronic_permittivity_tensor": [[6.27, 0, 0.56], [0, 7.36, 0], [0.56, 0, 6.07]], "born_charges_e": [{"site": "Ni1", "mean": 2.12, "tensor": [[2.0, 0, -0.29], [0, 3.14, 0], [-0.14, 0, 1.23]]}, {"site": "Ni2", "mean": 2.6, "tensor": [[2.93, 0, 0], [0, 3.05, 0], [0.24, 0, 1.81]]}, {"site": "Ni3", "mean": 2.38, "tensor": [[2.24, 0, 0.29], [0, 1.77, 0], [0.1, 0, 3.12]]}, {"site": "O1", "mean": -2.01, "tensor": [[-1.82, 0, -0.56], [0, -2.42, 0], [-0.59, 0, -1.79]]}, {"site": "O2", "mean": -2.01, "tensor": [[-2.17, 0.07, 0.21], [0.01, -1.98, 0.15], [0.16, 0.05, -1.88]]}]}, "structure": {"cell": {"a": 5.126, "b": 8.653, "c": 5.108, "beta": 111.01}, "sites": [["Ni", "2a", 0, 0, 0], ["Ni", "4g", 0, 0.3393, 0], ["Ni", "4h", 0, 0.1694, 0.5], ["O", "4i", 0.2571, 0, 0.7788], ["O", "8j", 0.2215, 0.1848, 0.2335]], "relaxed_in": "r²SCAN+U (U = 2.4 eV on Ni)", "starting_structure": "a calculated one from the Materials Project"}, "ground_state": {"method": "r²SCAN+U", "program": "dft", "energy_above_hull_meV_per_atom": 55, "magnetic_order": "ferrimagnetic", "kind_of_order_is_decided_in_this_method": false}, "notes_on_the_results": {"notes": ["Where the gap without exact exchange is narrow or closed, as it is here, HSE06's electronic permittivity can be far off.", "The remaining notes are on the crystal's structure and ground state.", "The magnetic order is undecided, since most of the net moment is that of Ni spins, alone or in chains or layers, on which the other spins' couplings largely cancel, and no order was obtained that differs only in that these alternate."]}, "run_times": {"this_property": ["HSE06 single point (11 atoms, 84 k-points, spin-polarised): 3.9 min on 16 vCPUs (AMD EPYC).", "HSE06 DFPT permittivity and Born charges with their ground state (11 atoms, 84 k-points, spin-polarised): 49 min on 16 vCPUs (AMD EPYC).", "Together these used 14 vCPU-hours."]}}